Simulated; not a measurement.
{"material": "amorphous SiO₂/largely crystalline HfO₂ with an oxide layer of 75% Dy and 25% Tl", "family": "dipole layers between amorphous silica and largely crystalline hafnia", "design": {"dopant": "Tl", "codopant": "Dy", "share": 75}, "added_cations_1e14_per_cm2": {"Dy": 5.44, "Tl": 1.81}, "method": "Learned potentials made this structure. NEP89 quenched the two films, and PET-MAD relaxed them, and then, with every mass set to 25 u, melted the middle of the stack at 5000 K, held it at 3200 K for 4.5 ps, cooled it to 1400 K in 9 ps and then to 100 K, and relaxed it. r²SCAN in our DFT code at 500 eV (PAW, Γ point, dipole correction) then relaxed it for up to 12 steps, towards 0.12 eV/Å. Atoms tagged 0 stayed where the potentials put them, and those tagged 2 moved as one body. The undoped stacks' and crystalline oxides' values were calculated beforehand in our DFT code, with the same PAW files. A threshold shift is the vacuum step of a blank, which is the same stack with a layer of HfO₂, less this stack's. The learned potential is poor for open 4f shells, so it melted Y in place of Dy, and only the DFT relaxation tells the two apart. There Dy is trivalent, with its 4f electrons held in the core, so their levels are left out of the gap.", "check_against_measurements": "This method missed its check: for six elements, differences between mean shifts were 0.32 V off, where 0.25 was allowed and predicting no change gives 0.44. That supports a large change's direction, and not its size. The other quantities are unchecked. Measured with Dy alone, in other stacks: about −0.25 V from a 1 nm cap, of which an unknown share reached the interface (Van Elshocht et al., Journal of Vacuum Science and Technology B 27, 209, 2009). No measured shift was compared for Tl.", "limits": "There is no silicon channel, gate metal or fixed charge, and the layer was put at the interface by hand. The potentials have no explicit long-range electrostatics. PET-MAD's energies favour large dipoles more than r²SCAN's do, so it probably exaggerates differences between layers. The slab's free faces can set its gap. The melt's height is fixed by an assumed volume for each oxide, which the added thickness mostly repeats.", "note": "This is one small glass. Its step scatters from glass to glass by 0.6 to 1.2 V, depending on the layer, so only the mean of many is a prediction. A state's shares are as our DFT code divides it among the atoms, and another division would give other shares.", "caution": "Some of these results are doubtful; see the notes after them.", "zero_of_the_shifts": "The blank only adds HfO₂ to HfO₂, which should shift nothing, yet its vacuum step lies 0.26 ± 0.05 V from that of the stack with no layer, for an unknown cause. So the zero of these shifts is unsure by about that much, and those from the blank were mostly more negative than the measured ones.", "threshold_shift_of_all_cells_V": {"mean": -0.504, "standard_error": 0.078, "cells": 124, "mean_from_the_stack_with_no_layer": -0.222}, "r2SCAN": {"vacuum_step_hafnia_less_silica_eV": -2.125, "slab_gap_eV": 3.63, "highest_filled_state_shares": {"O": 0.67, "Si": 0.01, "Hf": 0.02, "Dy": 0.02, "Tl": 0.28}, "lowest_empty_state_shares": {"O": 0.41, "Si": 0.0, "Hf": 0.56, "Dy": 0.02, "Tl": 0.0}, "threshold_shift_V": 0.955, "largest_force_left_eV_per_angstrom": 0.509, "dopants": {"Dy": {"effective_coordination_number": 4.81, "oxygen_bond_angstrom": 2.233, "share_of_its_oxygens_on_Si": 0.33, "share_of_its_oxygens_on_Hf": 0.71}, "Tl": {"effective_coordination_number": 2.07, "oxygen_bond_angstrom": 2.412, "share_of_its_oxygens_on_Si": 0.33, "share_of_its_oxygens_on_Hf": 0.67}}, "Si_O_Si_bridges": 42, "oxygens_on_one_Si": 12, "O_O_bonds": 0}, "structure_from_the_learned_potentials": {"cell_angstrom": [10.5, 10.5, 29.0], "elements": "O O O O O Si Si O O O O O O O Si O O Si O O O Si Si Si Si O O Si O O O Si O Si O O O O O O O Si O O O Si O Si O O Si Si O O Si O Si O O Si Si O O O Si O Si O O Si O Si Hf Hf Hf Hf Hf O O O O Hf O O Hf O Hf Hf Hf O O O O Hf O Hf O O O O O O O O O O O O O O O Hf Hf O Hf O Hf O O O Hf O Hf O O O O Hf O Hf O Hf Hf Hf O O O O O O O O O Hf O O Dy O O Dy Dy O Tl O Tl Dy O O O O Dy Dy", "tags": "111011110011111000011110100010110000011011011000010000010010110001100001212121212122212122111222111222212211211212212212111122111111212212212211111111111111111111", "positions_angstrom": [[3.354, 9.06, 13.201], [2.499, 8.802, 10.736], [2.242, 5.001, 10.069], [6.349, 4.383, 5.784], [6.744, 8.922, 9.432], [3.422, 8.134, 11.892], [9.55, 8.161, 14.698], [5.0, 7.998, 11.428], [3.03, 7.819, 6.136], [0.044, 4.913, 8.514], [10.35, 0.449, 9.793], [6.246, 1.337, 12.767], [8.602, 10.327, 12.188], [4.085, 4.688, 14.569], [2.656, 1.654, 10.183], [4.617, 9.996, 6.305], [5.6, 1.878, 5.79], [1.66, 4.864, 8.571], [2.139, 3.711, 7.538], [2.865, 6.618, 12.116], [7.622, 7.785, 11.722], [6.428, 2.735, 11.873], [2.512, 9.409, 9.252], [7.954, 4.515, 6.048], [6.388, 7.841, 10.647], [3.749, 8.804, 8.485], [10.024, 2.492, 7.47], [2.183, 3.877, 5.918], [6.431, 2.581, 10.24], [4.959, 3.397, 7.864], [10.446, 1.926, 12.042], [1.992, 5.302, 11.638], [3.728, 3.622, 5.488], [8.817, 10.15, 6.184], [9.662, 0.844, 5.453], [1.021, 2.878, 5.322], [1.15, 9.013, 8.483], [8.395, 9.176, 15.298], [6.457, 6.591, 9.552], [2.187, 6.271, 7.976], [0.437, 5.424, 12.004], [3.934, 3.706, 13.31], [5.723, 0.973, 8.263], [9.596, 8.618, 10.225], [2.669, 0.488, 9.069], [6.803, 7.678, 8.335], [1.872, 5.429, 5.509], [10.202, 9.527, 8.967], [5.679, 7.827, 7.166], [2.671, 0.993, 11.611], [5.149, 3.364, 6.236], [10.038, 2.383, 5.842], [9.385, 9.998, 7.686], [8.171, 4.303, 7.664], [5.798, 0.552, 6.681], [3.985, 2.491, 9.939], [9.48, 3.697, 8.412], [8.848, 3.365, 5.302], [1.333, 2.557, 9.933], [4.233, 8.568, 6.971], [8.936, 8.847, 11.747], [9.291, 2.985, 9.854], [7.244, 10.468, 6.301], [8.555, 5.945, 5.532], [9.135, 7.288, 6.251], [2.605, 4.04, 12.462], [5.32, 2.348, 9.065], [8.223, 7.359, 7.61], [0.26, 7.228, 6.429], [1.817, 6.752, 6.464], [8.934, 8.699, 5.45], [10.414, 1.925, 10.437], [0.962, 1.339, 23.262], [4.407, 4.781, 19.359], [3.556, 3.09, 22.177], [0.87, 4.896, 19.697], [8.805, 6.59, 22.154], [3.64, 3.036, 20.129], [2.44, 4.838, 21.881], [8.58, 10.426, 20.049], [7.685, 4.84, 21.869], [2.642, 1.455, 19.367], [4.927, 3.094, 23.65], [7.369, 10.084, 23.687], [6.221, 1.338, 23.273], [3.446, 10.132, 20.049], [3.557, 6.591, 22.174], [7.683, 9.89, 17.083], [8.803, 10.089, 22.153], [2.114, 3.087, 23.698], [6.216, 5.819, 19.293], [4.133, 1.451, 17.972], [6.141, 2.248, 15.393], [6.222, 4.839, 23.27], [10.171, 3.089, 23.629], [0.966, 4.837, 23.264], [3.742, 6.696, 20.11], [3.392, 0.143, 15.475], [9.901, 4.788, 18.405], [4.966, 1.346, 21.692], [4.967, 8.34, 21.69], [7.37, 6.59, 23.685], [2.112, 6.59, 23.69], [9.427, 3.712, 14.513], [7.686, 8.339, 21.866], [10.214, 1.343, 21.672], [4.385, 8.22, 18.175], [6.204, 3.191, 19.349], [10.214, 8.343, 21.674], [7.523, 1.439, 17.823], [4.663, 4.308, 17.415], [6.223, 8.337, 23.269], [7.92, 4.734, 19.313], [7.37, 3.091, 23.687], [0.966, 8.34, 23.261], [2.473, 4.911, 18.667], [3.555, 10.093, 22.173], [4.926, 10.093, 23.645], [7.816, 8.269, 18.163], [2.111, 10.09, 23.694], [5.19, 0.885, 14.445], [1.018, 7.112, 19.41], [4.274, 10.073, 17.265], [6.053, 10.17, 18.871], [10.172, 6.591, 23.628], [4.926, 6.591, 23.65], [0.855, 10.2, 19.818], [6.881, 1.278, 19.752], [9.776, 8.2, 13.041], [6.118, 3.017, 17.204], [7.587, 4.383, 17.279], [10.197, 1.237, 19.384], [8.803, 3.09, 22.154], [0.838, 10.342, 16.472], [2.438, 1.342, 21.879], [10.214, 4.838, 21.676], [2.287, 9.378, 17.6], [2.441, 8.343, 21.88], [4.964, 4.844, 21.691], [9.156, 6.552, 14.888], [10.17, 10.095, 23.627], [7.685, 1.339, 21.875], [0.988, 2.807, 19.895], [2.641, 8.34, 19.356], [9.687, 10.261, 17.639], [7.855, 3.343, 12.347], [2.114, 0.422, 13.472], [0.356, 0.81, 14.801], [5.253, 3.756, 12.356], [9.436, 4.871, 16.225], [9.113, 5.128, 12.901], [8.655, 2.837, 20.028], [4.9, 6.857, 14.894], [0.392, 8.549, 15.535], [2.439, 3.954, 16.229], [8.981, 1.581, 13.453], [5.894, 10.089, 16.011], [3.704, 2.158, 13.884], [1.201, 1.426, 17.835], [8.721, 6.492, 20.09], [9.749, 8.42, 19.36], [6.041, 7.966, 19.578]]}, "structure_after_r2SCAN": {"cell_angstrom": [10.5, 10.5, 29.0], "elements": "O O O O O Si Si O O O O O O O Si O O Si O O O Si Si Si Si O O Si O O O Si O Si O O O O O O O Si O O O Si O Si O O Si Si O O Si O Si O O Si Si O O O Si O Si O O Si O Si Hf Hf Hf Hf Hf O O O O Hf O O Hf O Hf Hf Hf O O O O Hf O Hf O O O O O O O O O O O O O O O Hf Hf O Hf O Hf O O O Hf O Hf O O O O Hf O Hf O Hf Hf Hf O O O O O O O O O Hf O O Dy O O Dy Dy O Tl O Tl Dy O O O O Dy Dy", "tags": "111011110011111000011110100010110000011011011000010000010010110001100001212121212122212122111222111222212211211212212212111122111111212212212211111111111111111111", "positions_angstrom": [[3.602, 9.184, 13.054], [2.516, 8.81, 10.737], [2.308, 4.981, 10.054], [6.349, 4.383, 5.784], [6.734, 8.902, 9.44], [3.477, 8.102, 11.835], [9.352, 7.696, 14.37], [5.01, 7.867, 11.365], [3.03, 7.819, 6.136], [0.044, 4.913, 8.514], [10.312, 0.443, 9.821], [5.876, 0.845, 12.365], [8.562, 10.218, 12.019], [4.224, 4.302, 14.526], [2.574, 1.67, 10.114], [4.617, 9.996, 6.305], [5.6, 1.878, 5.79], [1.66, 4.864, 8.571], [2.139, 3.711, 7.538], [2.888, 6.618, 12.15], [7.614, 7.724, 11.683], [6.281, 2.341, 11.767], [2.509, 9.412, 9.237], [7.954, 4.515, 6.048], [6.408, 7.772, 10.614], [3.749, 8.804, 8.485], [10.024, 2.492, 7.47], [2.183, 3.877, 5.918], [6.436, 2.505, 10.157], [4.959, 3.397, 7.864], [10.259, 1.986, 12.064], [2.053, 5.268, 11.63], [3.728, 3.622, 5.488], [8.817, 10.15, 6.184], [9.662, 0.844, 5.453], [1.021, 2.878, 5.322], [1.15, 9.013, 8.483], [8.146, 8.713, 14.898], [6.467, 6.552, 9.503], [2.187, 6.271, 7.976], [0.506, 5.363, 11.959], [3.896, 3.382, 13.26], [5.723, 0.973, 8.263], [9.6, 8.54, 10.13], [2.624, 0.491, 9.021], [6.803, 7.678, 8.335], [1.872, 5.429, 5.509], [10.202, 9.527, 8.967], [5.679, 7.827, 7.166], [2.436, 0.996, 11.528], [5.149, 3.364, 6.236], [10.038, 2.383, 5.842], [9.385, 9.998, 7.686], [8.171, 4.303, 7.664], [5.798, 0.552, 6.681], [3.95, 2.442, 9.924], [9.48, 3.697, 8.412], [8.848, 3.365, 5.302], [1.249, 2.587, 9.902], [4.233, 8.568, 6.971], [8.943, 8.727, 11.636], [9.26, 3.042, 9.894], [7.244, 10.468, 6.301], [8.555, 5.945, 5.532], [9.135, 7.288, 6.251], [2.618, 3.971, 12.462], [5.283, 2.331, 9.035], [8.223, 7.359, 7.61], [0.26, 7.228, 6.429], [1.817, 6.752, 6.464], [8.934, 8.699, 5.45], [10.358, 1.918, 10.449], [0.648, 0.713, 22.868], [4.152, 4.11, 18.95], [3.243, 2.464, 21.783], [0.61, 4.269, 19.331], [8.491, 5.964, 21.76], [3.332, 2.411, 19.752], [2.127, 4.212, 21.487], [8.252, 9.794, 19.668], [7.372, 4.214, 21.475], [2.334, 0.808, 19.026], [4.614, 2.468, 23.256], [7.056, 9.458, 23.293], [5.908, 0.712, 22.879], [3.15, 9.476, 19.685], [3.244, 5.965, 21.78], [7.408, 9.323, 16.693], [8.489, 9.463, 21.759], [1.8, 2.461, 23.304], [5.915, 5.192, 18.855], [3.854, 0.764, 17.69], [6.183, 1.48, 14.992], [5.908, 4.213, 22.876], [9.858, 2.463, 23.235], [0.653, 4.211, 22.87], [3.454, 6.009, 19.742], [2.821, -0.348, 15.314], [9.609, 4.243, 18.067], [4.653, 0.72, 21.298], [4.654, 7.714, 21.296], [7.057, 5.964, 23.291], [1.799, 5.964, 23.297], [9.429, 3.24, 14.434], [7.373, 7.713, 21.472], [9.9, 0.717, 21.278], [4.16, 7.574, 17.851], [5.943, 2.592, 18.926], [9.901, 7.717, 21.28], [7.245, 0.849, 17.453], [4.365, 3.523, 17.047], [5.91, 7.711, 22.875], [7.628, 4.133, 18.924], [7.056, 2.465, 23.293], [0.652, 7.714, 22.867], [2.201, 4.305, 18.278], [3.242, 9.467, 21.779], [4.612, 9.467, 23.251], [7.579, 7.651, 17.688], [1.798, 9.464, 23.3], [4.909, 0.257, 14.013], [0.734, 6.48, 19.089], [3.974, 9.427, 16.952], [5.804, 9.53, 18.447], [9.859, 5.965, 23.234], [4.612, 5.965, 23.256], [0.523, 9.618, 19.481], [6.559, 0.672, 19.361], [9.864, 8.116, 12.858], [5.954, 2.424, 16.727], [7.327, 3.85, 16.862], [9.881, 0.638, 19.0], [8.49, 2.464, 21.76], [0.672, 9.736, 16.172], [2.125, 0.716, 21.485], [9.901, 4.212, 21.282], [2.009, 8.687, 17.324], [2.128, 7.717, 21.486], [4.651, 4.218, 21.297], [8.89, 6.109, 14.345], [9.856, 9.469, 23.233], [7.372, 0.713, 21.482], [0.685, 2.208, 19.528], [2.403, 7.643, 19.025], [9.394, 9.71, 17.291], [7.672, 2.795, 12.424], [1.852, 0.287, 13.351], [0.049, 0.261, 14.566], [5.151, 3.383, 12.261], [9.158, 4.606, 15.907], [9.322, 4.273, 12.541], [8.351, 2.217, 19.643], [5.361, 6.321, 14.496], [0.071, 7.891, 15.439], [2.175, 3.765, 15.862], [8.756, 1.185, 13.53], [5.517, 9.454, 15.612], [3.578, 1.818, 13.811], [0.93, 0.813, 17.511], [8.339, 5.946, 19.696], [9.507, 7.848, 18.944], [5.876, 7.332, 19.186]]}, "notes_on_the_results": {"known_limit": "Where our DFT code holds a lanthanide's 4f shell in the core, it uses pslibrary's PAW files with an added f projector. That projector was set by agreement with VASP, so a repeat in VASP isn't wholly independent. "}, "run_times": ["melt and quench of 2 cells with the learned potential PET-MAD, 64 runs (162 atoms): 2,609 to 7,715 s each on 4 vCPUs (AMD EPYC, Intel Xeon).", "r²SCAN relaxation in our DFT code, 124 runs (162 atoms): 99 to 851 s each on 16 vCPUs (AMD EPYC, Intel Xeon).", "HSE06 single point in our DFT code, 4 runs (162 atoms): 441 to 795 s each on 16 vCPUs (AMD EPYC, Intel Xeon)."]}